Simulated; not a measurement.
{"property": "capture of carriers at a defect's level", "host": "rutile TiO₂", "formula": "TiO2", "space_group": "P4_2/mnm", "defect": "Rh on a site of Ti", "symbol": "Rh_Ti", "level": "(0/-1)", "series": ["Capture at the levels of Rh_Ti in rutile TiO₂", "Capture at the (0/-1) level of Rh_Ti in rutile TiO₂, alone and with a neighbouring defect", "Capture at the (0/-1) level of defects on a site of Ti in rutile TiO₂", "Capture at the (0/-1) level of Rh on a cation's site, in several hosts"], "method": "Every value is calculated by DFT, and not measured, in our plane-wave PAW DFT code. Each is under its method's name: the screened hybrid HSE06; DD-r²SCAN, which is r²SCAN with a share of 1/ε∞ = 0.143 of unscreened exact exchange; the middle-range hybrid HISS; or plain r²SCAN, whose gap is too narrow. The cell has 144 sites, on r²SCAN's lattice, with one mean-value k-point and smooth cutoffs centred on 510 eV (HSE06 and HISS) and 540 eV (DD-r²SCAN and r²SCAN). Each charge's start came from a search of many sites, shapes and spins in r²SCAN and HSE06. HSE06 relaxed those starts. To find two states that a downhill path joins, one charge's structure is then given the other charge and relaxed. Each method relaxed both states at those spins, and followed each along the line through the minima, with closed shells kept unpolarised. Lower electronic states were searched for at both minima's structures, and not at the other points. The points take a looser SCF tolerance than the default, which moved a test's energy by under 0.2 meV. Where the carrier leaves its orbital on the defect, the difference of the two curves is extended as a straight line. Levels have Kumagai and Oba's correction (Phys. Rev. B 89, 195205), and count from that method's own band edges. The ions beyond the cell are added, as a second vibration that a point charge displaces, to the relaxation energies, Huang–Rhys factors, light, barriers and cross-sections. Cross-sections follow Alkauskas, Yan and Van de Walle (Phys. Rev. B 90, 075202), on each method's anharmonic curves. All take HSE06's electron–phonon coupling with the bands within 26 meV of the edge, uncorrected for the cell's charge, and a point charge's Sommerfeld factor at HSE06's harmonic mean mass. That analysis is by our own code. There is no spin–orbit coupling, dispersion term, vibrational entropy or narrowing of the gap by vibrations.", "lab_check": {"result": "This kind missed most of the marks that were set before it was compared with measurements. Only its levels passed. The figures are HSE06's, mostly for Si, Ge and GaN, and no gate oxide or silicon nitride was checked.", "levels": "Passed in HSE06 and DD-r²SCAN, and missed in the other two. 55 of 57 were found, and missed by 0.13 eV on average (10% of the gap), and by up to 0.67. DD-r²SCAN's missed by 0.13, HISS's by 0.18 and r²SCAN's by 0.28. Differences within a host missed by 0.14 eV, which is 90% of their mean size, though those over 0.2 eV had the right sign in 93% of pairs. The only three in oxides (Ga₂O₃ and ZnO) were all about 0.4 eV too shallow (34 to 71% of their depth). HSE06's gaps of GaN and AlN are 8% too narrow, and the other hybrids' 5 to 16% too wide. Oxides' gaps may be further off.", "relaxation_energies": "Missed. 20 were too large by 0.17 eV on average (53% of the measured mean), as an offset and not a factor, and the other hybrids' were larger still. In GaN about 0.07 eV of that comes from how the measured ones are defined. Changes within a host were good to 28%, and those over 0.1 eV had the right sign in 96% of pairs. Ten phonon energies were 37% too low, largely as they leave out the ions beyond the cell.", "light": "Missed. All 16 energies were too low, by 0.45 eV on average (17%; DD-r²SCAN's missed by 12% and HISS's by 11%) and by up to 1.3 in ZnO, though changes over 0.2 eV within a host all had the right sign. Ten widths in GaN were within 11% on average, but their order was unreliable.", "cross_sections": "Missed badly. 30 of 44 got a value. The 16 that release under three times their relaxation energy were off by a median factor of 10, and by up to 10⁵. The other 14 were off by a median factor of about 6,000, and by up to 10¹⁰ or more, nearly all too low, as were all 7 at attractive centres.", "barriers": "Missed. The cross-sections' own had a value for only 11, which missed by 0.02 eV on average, or as much as their size. Of the 16 classical barriers on the curves, 8 were under 0.1 eV, and the rest were 0.12 to 2.3 eV. So a high barrier or a small cross-section here doesn't show that the real capture is slow."}, "known_error": "A random sample, of 69 levels of 25 defects, was repeated in HSE06 in a cell about twice as large, at one k-point. In gaps over 2 eV the levels moved by 0.3% of the gap on average, the relaxation energies by 1.5% of their mean and the barriers by 5% of theirs. In narrower gaps those were 1.3%, 7% and 27%, the last mostly in a few cases. Cross-sections typically moved under twofold, but at worst by over 10⁵ (in Ge). By the later, fuller set of those repeats, about one in nine distances between the minima, and one in seven Huang–Rhys factors, moved by 10% or more. Searching 26 crossings in all coordinates changed their barriers by about 20% of their mean, and lowered 5 by over 0.1 eV. In a small cell, VASP's HSE06 repeated 172 sums of the two relaxation energies to 0.3% of their mean in the wider gaps, and to 0.5% in the narrower. In one more it ended in another electronic state, and was 55% higher. A barrier that rests on an extended curve is rough. Searching 47 defects again, with three times the random moves, found a state that was over 0.1 eV lower at 5 of their 154 stable charges (3%), all in oxides.", "definitions": "Q is the mass-weighted distance along the straight line from the higher charge's minimum (x = 0) to the lower's (x = 1). A charge's relaxation energy is its energy at the other's structure above its own minimum. Its phonon energy is from the cell's curvature along Q about that minimum, and its Huang–Rhys factor counts the phonons in its relaxation. A barrier on the curves is the least classical energy at which the two states meet, with the carrier at its band's edge. Tunnelling or a crossing off the line can make a real activation energy far lower, and a repulsive centre's field adds to it. Marcus's is (released − λ)²/4λ, for the mean relaxation energy λ, where the two are within twofold. A capture is inverted if it releases more than the final charge's relaxation energy. Light's energies are vertical ones, between the level and that band's edge. They're given where they lie in the gap and both charges keep the carrier on the defect, and don't show that it glows. A width is at half height, for a Gaussian. It takes one vibration along the line for all those in the cell, and so is narrower than they would give wherever soft and stiff ones both take part. A cross-section is for direct capture by many phonons alone, into one final structure, and is the coefficient over √(3kT/m), with the density-of-states mass. It leaves out capture through excited or hydrogen-like states, other vibrations, Auger capture and light, so a real one can be far larger. The carrier is taken to be in its band, though many oxides trap holes by themselves. A host's atom between the sites, with an empty site beside it, has sometimes just swung aside by about 1 Å, with its bonds whole. A small v is a vacancy.", "notes_with_values_in_HSE06_unless_they_name_another_method": ["This host has a very soft polar vibration, so its values depend more than most on the cell and the lattice.", "In this host HSE06 traps a hole with no defect, about 0.23 eV from its band's edge, and an electron about 0.21 eV from its own. So a defect binds one only by as much as its level is deeper than that.", "Some of these results are doubtful; see the notes after them."], "band_gap_eV": {"HSE06": 3.42, "DD-r²SCAN": 3.47, "HISS": 4.16, "r²SCAN": 2.22}, "level_above_valence_band_eV": {"HSE06": 1.21, "DD-r²SCAN": 1.29, "HISS": 1.53, "r²SCAN": 0.72}, "distance_between_the_minima_u½Å": {"HSE06": 1.81, "DD-r²SCAN": 1.6, "HISS": 1.14, "r²SCAN": 1.02}, "longest_move_of_an_atom_Å": {"HSE06": 0.08, "DD-r²SCAN": 0.06, "HISS": 0.06, "r²SCAN": 0.05}, "part_of_each_relaxation_energy_from_ions_beyond_the_cell_eV": 0.26, "states": [{"charge": 0, "net_spin_μB": 1, "structure_in_HSE06": "One Rh lies on a 6-fold site of Ti, with 6 O at 1.94 to 2.00 Å.", "relaxation_energy_eV": {"HSE06": 0.69, "DD-r²SCAN": 0.66, "HISS": 0.77, "r²SCAN": 0.55}, "phonon_energy_meV": {"HSE06": 33, "DD-r²SCAN": 37, "HISS": 58, "r²SCAN": 49}, "Huang_Rhys_factor": {"HSE06": 16.0, "DD-r²SCAN": 14.0, "HISS": 12.0, "r²SCAN": 8.8}}, {"charge": -1, "net_spin_μB": 0, "structure_in_HSE06": "One Rh lies on a 6-fold site of Ti, with 6 O at 2.01 to 2.03 Å.", "relaxation_energy_eV": {"HSE06": 0.7, "DD-r²SCAN": 0.67, "HISS": 0.79, "r²SCAN": 0.56}, "phonon_energy_meV": {"HSE06": 34, "DD-r²SCAN": 37, "HISS": 59, "r²SCAN": 50}, "Huang_Rhys_factor": {"HSE06": 16.0, "DD-r²SCAN": 14.0, "HISS": 12.0, "r²SCAN": 8.7}}], "electron_capture": {"reaction": "Rh_Ti(0) + e⁻ → Rh_Ti(-1)", "centre": "neutral", "energy_released_eV": {"HSE06": 2.21, "DD-r²SCAN": 2.18, "HISS": 2.62, "r²SCAN": 1.49}, "Marcus's_barrier_eV": {"HSE06": 0.83, "DD-r²SCAN": 0.87, "HISS": 1.09, "r²SCAN": 0.39}, "emitted_light_eV": {"HSE06": 1.51, "DD-r²SCAN": 1.51, "HISS": 1.83, "r²SCAN": 0.93}, "its_width_at_0_K_eV": {"HSE06": 0.47, "DD-r²SCAN": 0.47, "HISS": 0.55, "r²SCAN": 0.46}, "absorbed_light_that_frees_the_carrier_eV": {"HSE06": 2.89, "DD-r²SCAN": 2.84, "HISS": 3.39, "r²SCAN": 2.04}, "doubts_on_the_cross_section": "In HSE06 the capture releases over three times its relaxation energy, where one vibration gives far too little, and other routes usually take over. The coupling along the line is very weak, as it is where symmetry forbids it, so other vibrations, or a band just past the edge, may carry the capture.", "direct_multiphonon_cross_section_at_300_K_cm²": {"HSE06": "under 1e-24", "DD-r²SCAN": "under 1e-24", "HISS": "under 1e-24", "r²SCAN": 3.8e-22}, "in_HSE06": {"coupling_eV_per_u½Å": 0.0003, "coupling_taken_at": "Rh_Ti(-1)", "Sommerfeld_factor_at_300_K": 1.0}}, "hole_capture": {"reaction": "Rh_Ti(-1) + h⁺ → Rh_Ti(0)", "centre": "attractive", "energy_released_eV": {"HSE06": 1.21, "DD-r²SCAN": 1.29, "HISS": 1.53, "r²SCAN": 0.72}, "barrier_rests_on_an_extended_curve_in": "r²SCAN", "barrier_on_the_curves_eV": {"r²SCAN": 0.01}, "Marcus's_barrier_eV": {"HSE06": 0.1, "DD-r²SCAN": 0.15, "HISS": 0.18, "r²SCAN": 0.01}, "emitted_light_eV": {"HSE06": 0.52, "DD-r²SCAN": 0.63, "HISS": 0.76, "r²SCAN": 0.17}, "its_width_at_0_K_eV": {"DD-r²SCAN": 0.46, "HISS": 0.54}, "absorbed_light_that_frees_the_carrier_eV": {"HSE06": 1.91, "DD-r²SCAN": 1.96, "HISS": 2.32, "r²SCAN": 1.28}, "doubts_on_the_cross_section": "An attractive centre often captures much faster through its hydrogen-like states.", "direct_multiphonon_cross_section_at_300_K_cm²": {"HSE06": 2.2e-15, "DD-r²SCAN": 6.5e-16, "HISS": 2e-16, "r²SCAN": 5.5e-15}, "its_range_among_the_hybrids_in_decades": 1.0, "in_HSE06": {"coupling_eV_per_u½Å": 0.036, "coupling_taken_at": "Rh_Ti(0)", "Sommerfeld_factor_at_300_K": 1.3, "coefficient_at_300_K_cm³_per_s": 1.6e-08, "cross_section_cm²": {"150 K": 2.3e-15, "450 K": 2.6e-15}, "its_activation_energy_near_300_K_eV": 0.01}}, "agreement_between_methods": {"the_level_lies": {"in the gap's lower half": "HSE06, DD-r²SCAN, HISS and r²SCAN"}, "the_lower_barrier_on_the_curves_is": {"the hole's": "HSE06, DD-r²SCAN, HISS and r²SCAN"}, "the_electron's_capture_is": {"inverted": "HSE06, DD-r²SCAN, HISS and r²SCAN"}, "the_hole's_capture_is": {"inverted": "HSE06, DD-r²SCAN, HISS and r²SCAN"}, "range_of_λ_among_the_hybrids_as_percent_of_its_mean": 16}, "atoms_in_HSE06": {"orbital_that_takes_the_carrier": "By Löwdin's projections at x = 0.5 and one k-point, which can make like atoms differ, it has 61% on Rh1 (mostly d), 8% on O1 (mostly p) and 7% on O2 (mostly p), and 1% on the half of the atoms that is furthest from the defect.", "bonds_and_near_distances_that_change_most_Å_from_0_to_-1": ["O7–Ti4 2.095 → 1.991", "Ti2–O1 1.989 → 1.895", "O1–Rh1 1.941 → 2.012", "O2–Ti1 1.972 → 1.904", "O1–Ti3 2.001 → 1.936", "O8–Ti2 1.919 → 1.983"], "columns": "atom | place at x = 0, in Å from the defect's middle | move to x = 1, in Å | moments at x = 0 and 1, in μB | Bader charges likewise", "nearest_atoms": ["Rh1 | 0.00 0.00 0.00 | -0.01 0.00 0.00 | 0.66 0.00 | 1.76 1.50", "O1 | 1.37 -1.38 0.00 | 0.04 -0.05 0.00 | 0.11 0.00 | -1.10 -1.13", "O3 | 0.91 0.92 1.52 | 0.01 0.01 0.03 | 0.03 0.00 | -1.12 -1.13", "O4 | -0.92 -0.91 -1.52 | -0.02 -0.02 -0.02 | 0.02 0.00 | -1.12 -1.13", "O5 | 0.91 0.92 -1.52 | 0.01 0.01 -0.02 | 0.02 0.00 | -1.12 -1.13", "O6 | -0.92 -0.91 1.52 | -0.02 -0.02 0.02 | 0.02 0.00 | -1.12 -1.13", "Ti1 | -2.27 2.29 -1.51 | -0.01 -0.02 0.03 | 0.00 0.00 | 2.46 2.45", "Ti2 | 2.26 -2.35 1.49 | -0.02 0.06 -0.02 | 0.00 0.00 | 2.46 2.45", "Ti3 | 2.33 -2.32 -1.48 | -0.04 -0.01 0.01 | 0.00 0.00 | 2.46 2.45", "O7 | 3.16 -3.16 0.00 | 0.02 -0.02 0.00 | 0.00 0.00 | -1.22 -1.23", "O8 | 3.18 -3.18 2.95 | 0.01 -0.01 0.01 | 0.00 0.00 | -1.23 -1.23", "Ti4 | 4.67 -4.62 0.00 | -0.03 0.07 0.00 | 0.00 0.00 | 2.45 2.45"]}, "curves_in_HSE06": {"columns": "x | Q in u½Å | the cell's energy in eV above its own minimum, of Rh_Ti(0) | of Rh_Ti(-1). Brackets mark a point that the curve leaves out, as one charge's electrons are changing their state there or before it, and a dash one that wasn't obtained.", "points": ["-2.36 | -4.28 | 2.617 | 4.939", "-1.76 | -3.19 | 1.413 | 3.319", "-1.17 | -2.12 | 0.608 | 2.050", "-0.57 | -1.04 | 0.142 | 1.081", "0.00 | 0.00 | 0.000 | 0.443", "0.25 | 0.45 | 0.027 | 0.251", "0.50 | 0.91 | 0.107 | 0.113", "0.75 | 1.36 | 0.241 | 0.028", "1.00 | 1.81 | 0.428 | 0.000", "1.56 | 2.82 | 1.045 | 0.146", "2.12 | 3.84 | (1.822) | 0.614", "2.67 | 4.83 | – | 1.418", "3.22 | 5.83 | – | 2.622"]}, "host_crystal": {"primitive_cell_Å": ["0.0000 0.0000 2.9532", "4.5962 0.0000 0.0000", "0.0000 4.5962 0.0000"], "supercell_matrix": [[3, 0, 2], [-3, 2, 0], [-3, 0, 2]], "nearest_image_Å": 12.8, "means_over_directions_in_r²SCAN": {"optical_permittivity": 7.0, "static_permittivity": 562.0, "mean_longitudinal_optical_phonon_meV": 95}, "masses_of_one_band_and_valley_in_HSE06": {"electron": {"density_of_states": 0.89, "harmonic_mean": 0.84}, "hole": {"density_of_states": 2.6, "harmonic_mean": 2.6}}}, "notes_on_the_results": {"notes_with_values_in_HSE06_unless_they_name_another_method": ["When the search's Rh_Ti(0), which is 0.08 eV above the lowest, was given an electron, it relaxed to a state 0.08 eV above the lowest Rh_Ti(-1)."]}, "run_times": ["HSE06 relaxation and search for lower electronic states in our DFT code, 4 runs (144 atoms): 34 to 72 s each on one H100.", "HSE06 in our DFT code: both charges' relaxations, the points of both curves, and the searches for lower electronic states (144 atoms): 191 s on one H100.", "HSE06 relaxation of the perfect supercell, and band edges in the primitive cell, in our DFT code (144 atoms): 18 s on one H200.", "HSE06 electron–phonon couplings with the band edges in our DFT code (144 atoms): 131 s on one H100.", "DD-r²SCAN in our DFT code: both charges' relaxations, the points of both curves, and the searches for lower electronic states (144 atoms): 257 s on one H100.", "DD-r²SCAN relaxation of the perfect supercell, and band edges in the primitive cell, in our DFT code (144 atoms): 30 s on one H200.", "HISS in our DFT code: both charges' relaxations, the points of both curves, and the searches for lower electronic states (144 atoms): 381 s on one H100.", "HISS relaxation of the perfect supercell, and band edges in the primitive cell, in our DFT code (144 atoms): 29 s on one H100.", "r²SCAN in our DFT code: both charges' relaxations, the points of both curves, and the searches for lower electronic states (144 atoms): 1,091 s on 32 vCPUs (AMD EPYC 9755).", "r²SCAN relaxation of the perfect supercell, and band edges in the primitive cell, in our DFT code (144 atoms): 14 s on 32 vCPUs (AMD EPYC)."]}